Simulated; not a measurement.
{"formula": "C26H26Br2N4O2", "space_group": "P-1", "property": "effective masses", "method": {"name": "r²SCAN+rVV10 without spin–orbit coupling or phonons, as the bare bands' conductivity masses, averaged over each edge's carriers at 300 K", "program": "The DFT code and BoltzTraP2 26.3.1"}, "notes": ["A carrier's mass is the harmonic mean over directions.", "The distance to the next band is the least at one k-point, among the states within 0.1 eV of the edge.", "A density-of-states mass gives the effective density of states at 300 K, and can lie under the conductivity mass where a band isn't parabolic.", "Values are capped at 50 mₑ. A heavier mass is only rough, and the interpolation's noise can make it far too light.", "Coordinates of k are in the reciprocal axes of the conventional cell."], "caution": "Some of these results are doubtful; see the notes after them.", "structure": {"cell": {"a": 4.651, "b": 7.524, "c": 16.749, "alpha": 95.63, "beta": 91.79, "gamma": 94.7}, "sites": [["C", "2i", 0.0833, 0.0024, 0.4669], ["C", "2i", 0.0884, 0.1542, 0.4137], ["C", "2i", 0.1459, 0.1969, 0.0628], ["C", "2i", 0.196, 0.1548, 0.2109], ["C", "2i", 0.2687, 0.2903, -0.0047], ["C", "2i", 0.282, 0.8803, 0.4311], ["C", "2i", 0.2982, 0.2641, 0.1437], ["C", "2i", 0.3343, 0.2647, 0.6711], ["C", "2i", 0.3458, 0.23, 0.2907], ["C", "2i", 0.3948, 0.2101, 0.9331], ["C", "2i", 0.3823, 0.7156, 0.4444], ["C", "2i", 0.3963, 0.9591, 0.364], ["C", "2i", 0.4204, 0.3581, 0.6074], ["H", "2i", -0.0384, 0.154, 0.216], ["H", "2i", 0.0845, 0.7825, 0.9334], ["H", "2i", 0.1603, 0.0524, 0.0511], ["H", "2i", 0.2567, 0.435, -0.0003], ["H", "2i", 0.2422, 0.0151, 0.1969], ["H", "2i", 0.2665, 0.4063, 0.1587], ["H", "2i", 0.2765, 0.3618, 0.31], ["H", "2i", 0.3053, 0.6447, 0.4934], ["H", "2i", 0.3362, 0.485, 0.5992], ["H", "2i", 0.4088, 0.066, 0.9268], ["H", "2i", 0.4848, 0.2839, 0.8859], ["H", "2i", 0.42, 0.7573, 0.7145], ["H", "2i", 0.4682, 0.7417, 0.8613], ["O", "2i", 0.0485, 0.714, 0.5821], ["N", "2i", 0.2827, 0.1192, 0.3552], ["N", "2i", 0.4167, 0.1067, 0.6862], ["Br", "2i", 0.0854, 0.371, 0.7466]], "relaxed_in": "r²SCAN+rVV10", "starting_structure": "a measured one from the Crystallography Open Database"}, "values": {"electron_mass_mₑ": 2.4, "electron_masses_by_direction_mₑ": {"along a": 0.83, "at 5° from b": 15, "normal to the ab plane": "over 50"}, "electron_density_of_states_mass_mₑ": 3.5, "effective_density_of_conduction_states_at_300_K_per_cm3": 1.7e+20, "conduction_bottom_at": "zone-boundary point k = (0.5, −0.5, 0)", "distance_to_the_next_conduction_band_eV": 2.14, "hole_mass_mₑ": 6.6, "hole_masses_by_direction_mₑ": {"at 2° from a": 2.4, "at 7° from b": 44, "at 4° from the normal to the ab plane": "over 50"}, "hole_density_of_states_mass_mₑ": 5.6, "effective_density_of_valence_states_at_300_K_per_cm3": 3.3e+20, "valence_top_at": "zone-boundary point k = (0.5, −0.5, 0.5)", "distance_to_the_next_valence_band_eV": 0.21}, "ground_state": {"method": "r²SCAN+rVV10", "program": "dft", "energy_above_hull_meV_per_atom": 237, "magnetic_order": "none"}, "notes_on_the_results": {"notes": ["The conduction band comes within 0.02 eV of its bottom at the zone-boundary point k = (0.5, −0.5, 0.5) too.", "Electrons, whose edge lies at the zone-boundary point k = (0.5, −0.5, 0): 0.83 mₑ along a, 15.0 at 5° from b and 46000 normal to the ab plane, with a harmonic mean of 2.36. Their band comes within 0.02 eV of that edge at the zone-boundary point k = (0.5, −0.5, 0.5), where the gap counts as direct. Their density-of-states mass, with all bands and valleys, is 3.53 mₑ. At the edge's own wavevector, the next band lies 2.26 eV higher. Among the states within 0.1 eV of the edge, that vertical distance falls to about 2.14 eV.", "Holes, whose edge lies at the zone-boundary point k = (0.5, −0.5, 0.5): 2.37 mₑ at 2° from a, 44.0 at 7° from b and 140 at 4° from the normal to the ab plane, with a harmonic mean of 6.64. Their density-of-states mass, with all bands and valleys, is 5.60 mₑ. At the edge's own wavevector, the next band lies 0.24 eV lower. Among the states within 0.1 eV of the edge, that vertical distance falls to about 0.21 eV.", "The remaining notes are on the crystal's structure and ground state.", "Its volume ends 5% smaller than in the measured structure from which it began. The calculation leaves out thermal and zero-point expansion.", "In our tests on crystals of molecules, so narrow a gap in r²SCAN+rVV10 was typically 25 to 40% narrower than HSE06's, which may itself be too narrow."], "on_the_method": {"known_error": "We have no test on crystals of molecules or on bands as narrow as its holes', whose masses depend strongly on the functional, and whose real carriers often hop as small polarons."}}, "run_times": {"this_property": ["r²SCAN+rVV10 single point with band energies, 6 runs (60 atoms, 18 k-points): from 6 s (bands at 1 k-point) to 2.0 min (bands at 320 k-points) on 16 vCPUs, summing to 4.5 min.", "BoltzTraP2, band interpolation and Boltzmann transport (60 atoms, 3 bands, 444 irreducible k-points): 3 s on 4 vCPUs (AMD EPYC).", "Together these used 72 vCPU-minutes."]}}